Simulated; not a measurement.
{"formula": "CeBr3", "space_group": "P6_3/m", "property": "infrared spectrum", "method": {"name": "r²SCAN+U (U = 1 eV on Ce), from the harmonic vibrations at Γ and the Born charges, with those charges from Berry phases, and with the electronic permittivity in HSE06", "program": "dft", "known_error": "In our tests of r²SCAN on 200 measured infrared and Raman lines of 41 crystals, half of the frequencies were within 1.6% and nine in ten within 7%, soft ones worst, but no intensity was compared with a measurement; none of those tests was on a magnet."}, "notes": ["Only a few kinds of bond are examined in naming a mode's motion, so it may also stretch others.", "The magnetic order has less symmetry than the atoms, and the modes are averaged over its domains, so any splitting that it causes is left out.", "The lines are at their harmonic, transverse frequencies. Stability away from Γ wasn't calculated. Intensities are areas, averaged over directions and for a mole of the formula as it's written. A relative one has the largest as 100, and is null where symmetry forbids the line. Brackets give the direction of the field that is absorbed. Only the main shares of the kinetic energy are given.", "The remaining notes are on the crystal's structure and ground state.", "In our tests on UO₂, CeO₂ and CeF₃, the gap in r²SCAN+U was about 1 to 3 eV too narrow (against the measured gaps in Chen and Kaltsoyannis, J. Phys. Chem. C 126, 11426, 2022; Lukens et al., Chemical Science, 2023; and Itoh et al., Journal of Luminescence, 2009).", "r²SCAN+U can choose the wrong magnetic order, or give one to a crystal that really has none."], "caution": "Some of these results are doubtful; see the notes after them.", "values": {"infrared_active_lines": 3, "strongest_line_cm-1": 108, "its_intensity_km_per_mol": 269, "total_intensity_km_per_mol": 591, "highest_polar_longitudinal_frequency_cm-1": 191, "lines": [{"frequency_cm-1": 68, "symmetry": "Bg", "relative_intensity": null, "raman_active": false, "kinetic_energy": "Ce 84%, Br 16%"}, {"frequency_cm-1": 70, "symmetry": "E2g", "relative_intensity": null, "raman_active": true, "kinetic_energy": "Br 59%, Ce 41%"}, {"frequency_cm-1": 73, "symmetry": "Bu", "relative_intensity": null, "raman_active": false, "kinetic_energy": "Br 100%"}, {"frequency_cm-1": 103, "symmetry": "E2u", "relative_intensity": null, "raman_active": false, "kinetic_energy": "Br 100%"}, {"frequency_cm-1": 104, "symmetry": "E1u (⊥ c)", "relative_intensity": 68, "raman_active": false, "kinetic_energy": "Br 68%, Ce 32%", "motion": "stretches Ce–Br"}, {"frequency_cm-1": 105, "symmetry": "Ag", "relative_intensity": null, "raman_active": true, "kinetic_energy": "Br 100%"}, {"frequency_cm-1": 108, "symmetry": "Au (∥ c)", "relative_intensity": 100, "raman_active": false, "kinetic_energy": "Ce 63%, Br 37%", "motion": "stretches Ce–Br"}, {"frequency_cm-1": 115, "symmetry": "E1g", "relative_intensity": null, "raman_active": true, "kinetic_energy": "Br 100%"}, {"frequency_cm-1": 129, "symmetry": "E2g", "relative_intensity": null, "raman_active": true, "kinetic_energy": "Br 92%"}, {"frequency_cm-1": 133, "symmetry": "E1u (⊥ c)", "relative_intensity": 52, "raman_active": false, "kinetic_energy": "Br 69%, Ce 31%", "motion": "stretches Ce–Br"}, {"frequency_cm-1": 133, "symmetry": "Ag", "relative_intensity": null, "raman_active": true, "kinetic_energy": "Br 100%"}, {"frequency_cm-1": 138, "symmetry": "E2g", "relative_intensity": null, "raman_active": true, "kinetic_energy": "Ce 50%, Br 50%", "motion": "stretches Ce–Br"}, {"frequency_cm-1": 139, "symmetry": "Bg", "relative_intensity": null, "raman_active": false, "kinetic_energy": "Br 84%, Ce 16%", "motion": "stretches Ce–Br"}, {"frequency_cm-1": 157, "symmetry": "Bu", "relative_intensity": null, "raman_active": false, "kinetic_energy": "Br 100%"}]}, "structure": {"cell": {"a": 8.084, "c": 4.43}, "sites": [["Ce", "2c", "1/3", "2/3", 0.25], ["Br", "6h", 0.389, 0.0885, 0.25]], "relaxed_in": "r²SCAN+U (U = 1 eV on Ce)", "starting_structure": "a calculated one from the Materials Project"}, "ground_state": {"method": "r²SCAN+U", "program": "dft", "energy_above_hull_meV_per_atom": 0, "magnetic_order": "ferromagnetic", "kind_of_order_is_decided_in_this_method": false}, "notes_on_the_results": {"notes": ["The field's k-mesh was a little too coarse. So HSE06's response is corrected by half of the change that PBEsol+U shows from that mesh to a converged one, since HSE06's electronic permittivity changed by about that share in our tests. Uncorrected, the mean electronic permittivity is 4.08. In our tests HSE06's electronic permittivity was 5% below the measured one in MnO, and 7 to 25% below PBEsol+U's in four oxides.", "By symmetry, the optical modes are 2Ag + E1g + 3E2g, seen in Raman spectra alone; Au + 2E1u, seen in infrared spectra alone; and 2Bg + 2Bu + E2u, seen in neither.", "The Born charges, as means over directions and each element's atoms, are 4.10 for Ce and −1.37 for Br. A line's dipole needn't follow from the mean Born charges, since their principal values run from −1.78 to −0.67 for Br.", "The remaining notes are on the crystal's structure and ground state.", "The magnetic order is undecided, since the lowest states are too close to rank with confidence.", "The gap depends on the order: in r²SCAN+U and on the same k-points, another state, with opposed spins and no net moment, has a gap that is 0.09 eV wider."]}, "run_times": {"this_property": ["r²SCAN+U finite-difference Γ-point phonons with their ground state (8 atoms, 96 k-points, spin-polarised): 3.6 min on 16 vCPUs (AMD EPYC).", "r²SCAN+U single point with Berry-phase polarisation (8 atoms, 112 k-points, spin-polarised): 75 s on 4 vCPUs (AMD EPYC).", "r²SCAN+U single point with Berry-phase polarisation, 8 runs (8 atoms, 112 k-points, spin-polarised): 56 to 74 s each on 16 vCPUs (AMD EPYC), summing to 8.6 min.", "HSE06 single point (8 atoms, 36 k-points, spin-polarised): 2.2 min on 16 vCPUs (AMD EPYC).", "HSE06 DFPT permittivity and Born charges with their ground state (8 atoms, 36 k-points, spin-polarised): 2.2 h on 32 vCPUs (AMD EPYC).", "PBEsol+U single point, 5 runs (8 atoms, spin-polarised): from 15 s (45 k-points, light settings) to 68 s (45 k-points) on 4 vCPUs (AMD EPYC), summing to 3.1 min.", "PBEsol+U search for the lowest filling of the orbitals, 2 runs (8 atoms, 16 k-points, spin-polarised, light settings): 9 to 32 s each on 4 vCPUs (AMD EPYC).", "PBEsol+U single point with band energies, 2 runs (8 atoms, 225 k-points, spin-polarised): 57 s (bands at 24 k-points) and 81 s (bands at 58 k-points) on 4 vCPUs (AMD EPYC).", "PBEsol+U DFPT permittivity and Born charges with their ground state (8 atoms, 36 k-points, spin-polarised): 2.2 min on 4 vCPUs (AMD EPYC).", "PBEsol+U DFPT permittivity and Born charges with their ground state (8 atoms, 45 k-points, 96-point k-mesh for the field's response in a reduced basis, 288-point k-mesh for the sum of the electric susceptibility, spin-polarised): 83 s on 16 vCPUs (AMD EPYC).", "Together these used 77 vCPU-hours."]}}